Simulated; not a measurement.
{"property": "migration barrier of a dopant or an impurity", "host": "Si", "host_structure": "diamond-cubic", "guest": "Cl", "defect": "interstitial Cl", "charge": 1, "unpaired_electrons": 0, "choice_of_charge": "A rough first look in r²SCAN tried the charges +1 and −1, and set aside −1, for which it had no lowest form that held its carriers. This one was taken as the only one left. It needn't be the stable one at a given Fermi level.", "definition": "The highest point of the lowest path that was found on which the guest can travel without end in at least one direction, counted from the defect's lowest form (a form is a relaxed local minimum), at a fixed charge and spin. As for diffusion in equilibrium, the path needn't pass through that form, though a guest that starts there has to get out of it first. The guest may take a host atom's site while that atom stays beside it (within 3.3 Å for the lowest form, unless the path has a lower one, and about 4.7 Å on the way, or 0.3 Å more in the larger cell). It leaves out the energy to form the defect, and any trapping at others.", "method": "Plane-wave PAW DFT in our DFT code, on the host's r²SCAN lattice, with the supercell fixed and all atoms free. Forms were relaxed from many starts and joined by climbing-image elastic bands, in r²SCAN at 420 eV, in 64 sites with 2×2×2 k-points. The search then went on from its low forms and hops in 216 sites with one mean-value k-point. In all it took 74 relaxations and 93 bands in r²SCAN. r²SCAN's barrier is from single points on the deciding structures, at 520 eV with 2×2×2 k-points. This spin's search had no spin polarisation, but single points showed that the saddle that is highest as a closed shell is lower once opposite spins may part. So the path's hops were relaxed again with spin polarisation and no net moment (broken symmetry), from the highest down, until the one that sets the barrier had been. Each kept its ends fixed, and began from the triplet's moments with those on one side reversed. Such a state mixes the singlet with higher spins, and the barrier has no spin projection. The HSE06 runs that are listed aren't used. A charged cell has a uniform background, and no correction, which would nearly cancel in a barrier. There is no zero-point, thermal, spin–orbit or added dispersion term.", "known_errors": "Against measured barriers of interstitials, r²SCAN missed 13 in covalent semiconductors, mostly silicon, by 0.11 eV on average (at worst 0.75 too low); 5 of H, Li and He in TiO₂, SnO₂ and In₂O₃ by 0.42 eV on average (at worst 1.15 too low); and 10 loosely measured ones, most in nitrides, by 0.43 eV on average (at worst 1.15 too low). HSE06 did about as well. None was of a halogen or in HfO₂, ZrO₂ or Al₂O₃, and a measured barrier can include trapping or be along a harder direction. The search can miss a lower form or path. A second one, with other random starts and twice the effort, moved 3 of 97 barriers by over 0.1 eV. VASP, on the same structures, came within 0.02 eV of 18 r²SCAN barriers of closed-shell defects in hosts with a gap, on average, and 0.11 at worst. None of those checks was of a broken-symmetry barrier, which needn't be nearer the truth than the closed shell's.", "doubts": ["Some of these results are doubtful; see the notes after them."], "migration_barrier_eV": {"r2SCAN": 1.87, "HSE06": null}, "r2SCAN_barrier_is_for_travel": "at least along [0 1 0], and perhaps in more directions, which were calculated only with closed shells", "why_null": {"HSE06": "HSE06 was run only as a closed shell, which in r²SCAN isn't the lowest electronic state at one or more of this path's saddles."}, "directions": null, "path": {"about": "Structures and energies here are r²SCAN's as relaxed, before the final single points, and energies count from form A. A letter stands for all of a form's copies by symmetry, and a hop may be taken either way. Up to five of the lowest forms are listed, with those on the path. Other atoms than those named may lie well off their sites. A hop's end can differ from its form's energy, since with few k-points the copies do, and since nearly alike structures count as one form. A hop with an expectation of S² was relaxed with spin polarisation, but for its ends, which keep the closed shell's structures, so that their energies are upper bounds. The forms and any other hops are closed shells. Apart from form A they may be too high for that reason, and so can't be ranked against the spin-polarised hops. Those that are likeliest to be are null. The record's other entries that were calculated only with closed shells, such as its directions, are null.", "forms": {"A": {"r2SCAN_energy_eV": 0.0, "is": "Cl between the sites. Nearest to the guest are 2 Si at 2.14 Å."}, "B": {"r2SCAN_energy_eV": null, "is": "Cl between the sites. Nearest to the guest are 4 Si at 2.45 to 2.47 Å and 6 Si at 2.80 to 2.81 Å."}}, "hops": [{"hop": 1, "between": ["A", "A"], "largest_moves": "Cl by 1.4 Å and Si by 1.3 Å", "r2SCAN_energies_along_it_eV": [0.02, 0.05, 1.01, 1.92, 0.93, 0.2, 0.14], "is_the_highest": true, "its_moments_or_occupations_change_on_the_way": true, "expectation_of_S_squared_at_its_saddle": 0.91}], "a_sequence_of_hops_that_repeats": [1], "at_the_highest_saddle": "Nearest to the guest are 2 Si at 2.13 to 2.25 Å and 1 Si at 2.63 Å."}, "r2SCAN_as_relaxed_by_sites_in_the_supercell_eV": {"216": 1.92}, "structures": {"about": "The cells are the host's r²SCAN ones. The atoms are those within 4.5 Å of the guest, in Å from it, as r²SCAN relaxed them. The saddle needn't lie beside the lowest form.", "space_group": "Fd-3m (227)", "conventional_cell_ang": [[5.444, 0.0, 0.0], [0.0, 5.444, 0.0], [0.0, 0.0, 5.444]], "supercell_ang": [[0.0, -16.332, 0.0], [-16.332, 0.0, 0.0], [0.0, 0.0, -16.332]], "lowest_form": ["Cl 0.00 0.00 0.00", "Si 0.56 1.14 1.72", "Si -1.71 -1.16 -0.55", "Si 1.70 2.26 -0.03", "Si 0.04 -2.28 -1.69", "Si 1.45 -0.71 -2.82", "Si 2.83 0.69 -1.44", "Si -2.76 0.64 -1.60", "Si 1.61 -0.66 2.77", "Si -1.23 1.99 -2.80", "Si 2.81 -2.01 1.24", "Si -1.28 2.13 2.70", "Si 0.13 3.38 -1.42", "Si -2.69 -2.15 1.29", "Si 1.43 -3.40 -0.12", "Si 0.11 0.65 -4.20", "Si 4.21 -0.67 -0.10", "Si -2.60 3.40 1.22", "Si -3.98 2.01 -0.11", "Si -1.21 -3.42 2.61", "Si 0.12 -2.03 3.99"], "highest_saddle": ["Cl 0.00 0.00 0.00", "Si -0.06 2.13 -0.07", "Si -1.55 -0.51 -1.55", "Si 1.85 -0.27 1.85", "Si -2.70 -1.60 0.16", "Si 0.16 -1.60 -2.70", "Si 0.19 -1.48 2.96", "Si 2.96 -1.48 0.19", "Si -1.18 -2.81 1.53", "Si 1.53 -2.81 -1.18", "Si -1.30 2.85 1.70", "Si 1.70 2.85 -1.30", "Si -2.54 1.34 -2.54", "Si -2.54 1.25 2.89", "Si 2.90 1.25 -2.54", "Si 0.18 -4.18 0.17", "Si -3.91 -0.09 1.51", "Si 1.51 -0.09 -3.91", "Si -1.16 -0.08 4.27", "Si 4.27 -0.08 -1.16", "Si 2.99 1.36 2.99"]}, "notes_on_the_results": {"doubts": ["The path was chosen, and its forms were relaxed, as closed shells. Only its highest hops were then relaxed with spin polarisation, so another path could be lower."]}, "warnings_in_any_run_including_those_set_aside": {"cutoff_below_recommended": "The cutoff of 420 eV is below the recommended 500 eV.", "lost_moment": "An atom or the cell lost its initial magnetic moment.", "changed_spin": "The magnetic moment of an atom or the cell changed by 0.1 Bohr magnetons between two SCF runs.", "neb_electronic_states": "The barrier may be based on energies from two different electronic states.", "neb_end_point": "The last end point has a residual force of 0.0814 eV/Å, so the barrier from this end point is underestimated.", "excitonic_instability": "At image 6: This calculation may have missed a lower-energy state that has a band gap or unpaired electrons.", "gap_may_close": "At image 1 and image 7: The band gap may be spurious or overestimated because this calculation uses exact exchange with too few k-points.", "changed_order": "The magnetic order differs from the initial order or from that of an earlier SCF run."}, "run_times": ["a first look at one charge, with several r²SCAN relaxations side by side, in our DFT code (65 atoms): 239 s on 16 vCPUs (AMD EPYC).", "a stretch of the search, which is many r²SCAN relaxations and elastic bands, in our DFT code, 8 runs (65 to 217 atoms): 270 to 6,829 s each on 16 vCPUs (AMD EPYC).", "r²SCAN single point, in our DFT code, 6 runs (65 atoms): 15 to 36 s each on 16 vCPUs (AMD EPYC).", "r²SCAN single point, at the higher cutoff and on the finer mesh, in our DFT code, 5 runs (217 atoms): 130 to 356 s each on 16 vCPUs (AMD EPYC).", "relaxations in r²SCAN and then in HSE06, in our DFT code, 2 runs (65 atoms): 91 to 241 s each on 16 vCPUs (AMD EPYC).", "elastic bands in r²SCAN and then in HSE06, with their ends' relaxations, in our DFT code, 3 runs (65 atoms): 626 to 2,703 s each on 16 vCPUs (AMD EPYC).", "HSE06 single point, in our DFT code, 2 runs (65 atoms): 92 to 163 s each on 16 vCPUs (AMD EPYC).", "r²SCAN single points that test a closed shell against spin-polarised states, in our DFT code (217 atoms): 332 s on 16 vCPUs (AMD EPYC).", "r²SCAN elastic band with opposite spins free to part, with its single points, in our DFT code (217 atoms): 2,221 s on 16 vCPUs (Intel Xeon).", "r²SCAN and HSE06 single points that test a closed shell against spin-polarised states, in our DFT code, 2 runs (65 atoms): 811 to 847 s each on 16 vCPUs (AMD EPYC).", "a stretch of the search, which is many r²SCAN relaxations and elastic bands, in our DFT code, 2 runs (217 atoms): 1,607 to 6,330 s each on 32 vCPUs (AMD EPYC)."]}